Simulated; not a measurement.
{"formula": "C3H6N7NaO2", "space_group": "C2/c", "property": "refractive index and optical absorption", "method": {"name": "r²SCAN+rVV10 by independent particles, moved to HSE06's gap, without excitons, local fields, phonons or spin–orbit coupling", "program": "dft", "known_error": "In our tests on 54 crystals with direct gaps over 1.2 eV, it missed the refractive index measured below the gap by 3% on average, while Abbe numbers were about a quarter too high, and absorption near the edge was often only half the measured."}, "notes": ["Local fields would lower the index and the absorption most for light polarised perpendicular to its chains.", "Coordinates of k are in the reciprocal axes of the conventional cell.", "The remaining notes are on the crystal's structure and ground state.", "The gap in r²SCAN+rVV10 is typically 20 to 30% too narrow, by our tests."], "values": {"refractive_index_at_long_wavelengths": 1.65, "electronic_permittivity": 2.73, "refractive_index_at_589_nm": 1.68, "refractive_index_at_589_nm_by_polarisation": {"along c": 1.44, "along b": 1.74, "perpendicular to the bc plane": 1.83}, "birefringence_at_long_wavelengths": 0.361, "birefringence_at_589_nm": 0.388, "abbe_number": 37, "onset_of_direct_absorption_at_1_per_μm_eV": 5.52, "onset_above_band_gap_eV": 0.0, "onset_of_direct_absorption_at_10_per_μm_eV": 5.55, "direct_absorption_at_589_nm_per_μm": 0, "efficiency_of_an_ideal_solar_cell_0.5_μm_thick_by_direct_absorption_percent": 0.0}, "structure": {"cell": {"a": 12.855, "b": 10.727, "c": 12.511, "beta": 119.43}, "sites": [["Na", "4a", 0, 0, 0], ["Na", "4e", 0, 0.0069, 0.25], ["C", "8f", 0.0028, 0.4866, 0.8769], ["C", "8f", 0.1714, 0.3464, 0.7103], ["C", "8f", 0.2117, 0.4558, 0.2291], ["O", "8f", 0.0827, 0.1407, 0.4215], ["O", "8f", 0.0818, 0.1356, 0.9116], ["N", "8f", 0.0509, 0.4002, 0.4018], ["N", "8f", 0.0837, 0.3962, 0.9149], ["N", "8f", 0.1191, 0.4617, 0.6832], ["N", "8f", 0.1687, 0.4226, 0.4585], ["N", "8f", 0.1877, 0.4572, 0.966], ["N", "8f", 0.1868, 0.0164, 0.2194], ["N", "8f", 0.2129, 0.1429, 0.2315], ["H", "8f", 0.0542, 0.2269, 0.4045], ["H", "8f", 0.0831, 0.227, 0.9147], ["H", "8f", 0.1205, 0.2609, 0.6853], ["H", "8f", 0.1663, 0.1102, 0.9583], ["H", "8f", 0.1696, 0.1457, 0.4609], ["H", "8f", 0.1976, 0.356, 0.2215]], "relaxed_in": "r²SCAN+rVV10", "starting_structure": "a measured one from the Crystallography Open Database"}, "ground_state": {"method": "r²SCAN+rVV10", "program": "dft", "energy_above_hull_meV_per_atom": 222, "magnetic_order": "none"}, "notes_on_the_results": {"notes": ["Every transition is moved up by 0.96 eV, which makes the least direct gap 5.52 eV, as in HSE06. That is also its band gap.", "The transition across r²SCAN+rVV10's least direct gap, at the zone-boundary point k = (1, 0, 0), is allowed: its Kane energy 2|p|²/m is 1.18 eV, as a mean over polarisations.", "Some polarisation reaches 1 per μm at 5.52 eV, and at 5.87 eV all of them do, a spread of 0.35 eV. The first polarisation lies perpendicular to the bc plane and the last along b, 90° apart.", "Up to 13 eV, the mean ε₂, smoothed by 0.1 eV, has 5 peaks, of which the lowest in energy and the most prominent are 3.3 at 6.4 eV, 4.0 at 7.6 eV, 2.2 at 9.0 eV and 2.0 at 12.4 eV.", "The onsets share the error of HSE06's gap. In our tests on crystals other than halides to which it gave 4 to 6 eV, HSE06 missed 14 measured band gaps by 0.4 eV on average, nearly always too narrow, and 28 edges of absorption by as much, either way."]}, "run_times": {"this_property": ["HSE06 single point with band energies (76 atoms, 9 k-points, bands at 5 k-points): 42 s on 16 vCPUs (AMD EPYC).", "r²SCAN+rVV10 single point with independent-particle optics (76 atoms, 32 k-points, 330 bands, k·p interpolation between the k-points): 69 s on 16 vCPUs (AMD EPYC).", "r²SCAN+rVV10 single point with independent-particle optics (76 atoms, 32 k-points, 1 k-point for the optics, 123 empty bands): 40 s on 16 vCPUs (AMD EPYC).", "Together these used 40 vCPU-minutes."]}}